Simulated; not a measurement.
{"formula": "Y2CoNiAl4", "space_group": "Amm2", "property": "plasma frequency and Fermi velocity", "method": {"name": "r²SCAN", "program": "The DFT code and BoltzTraP2 26.3.1", "known_error": "In our tests on 28 metals, its plasma frequencies missed the measured ones by 13% in the median and were mostly too high, most of all in the magnets Fe and FeSn, at 1.7 and 2.6 times the measured."}, "notes": ["BoltzTraP2 interpolated the bands from 672 irreducible k-points. The sums over the Fermi surface are at 300 K, without spin–orbit coupling. The plasma frequency is Drude's, unscreened. All electrons are taken to have one mean free path λ, which isn't calculated. Correlations that make electrons heavier are left out.", "The remaining notes are on the crystal's structure and ground state.", "r²SCAN puts the magnetic metals Cr, Fe and Co too low in energy beside many of their compounds, so one that has been made can seem unstable, most of all where that element is among its competing phases."], "structure": {"cell": {"a": 6.9, "b": 4.01, "c": 10.237}, "sites": [["Y", "2a", 0, 0, 0], ["Y", "2b", 0.5, 0, 0.1169], ["Co", "2a", 0, 0, 0.2727], ["Ni", "2b", 0.5, 0, 0.8411], ["Al", "4c", 0.1928, 0, 0.7214], ["Al", "4c", 0.3051, 0, 0.3947]], "relaxed_in": "r²SCAN", "starting_structure": "a calculated one from the Open Quantum Materials Database"}, "values": {"plasma_frequency_eV": 3.64, "rms_fermi_velocity_1e5_m_per_s": 3.85, "resistivity_times_mean_free_path_1e-16_ohm_m2": 15.6, "lowest_plasma_frequency_eV": 2.85, "highest_plasma_frequency_eV": 4.51, "resistivity_times_mean_free_path_along_best_axis_1e-16_ohm_m2": 10.6, "resistivity_times_mean_free_path_along_worst_axis_1e-16_ohm_m2": 25.1}, "ground_state": {"method": "r²SCAN", "program": "dft", "energy_above_hull_meV_per_atom": 6, "magnetic_order": "none"}, "notes_on_the_results": {"notes": ["The plasma frequency is 4.51 eV along b, 3.35 along c and 2.85 along a, with a root mean square of 3.64. On their own k-mesh, these sums have 0.61 states per eV and atom at the Fermi level.", "The resistivity times λ is 10.6 × 10⁻¹⁶ Ω m² along b, 17.0 along c and 25.1 along a, with a harmonic mean of 15.6."]}, "run_times": {"this_property": ["r²SCAN single point with band energies (8 atoms, 320 k-points, bands at 102 k-points): 28 s on 4 vCPUs (AMD EPYC).", "r²SCAN single point with band energies, 4 runs (8 atoms, 320 k-points): from 13 s (bands at 264 k-points) to 26 s (bands at 672 k-points) on 16 vCPUs (AMD EPYC), summing to 69 s.", "BoltzTraP2, band interpolation and Boltzmann transport, 3 runs (8 atoms, 5 bands): from 4 s (264 irreducible k-points) to 6 s (672 irreducible k-points) on 4 vCPUs (AMD EPYC), summing to 15 s.", "Together these used 21 vCPU-minutes."]}}